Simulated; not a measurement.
{"film": "amorphous In–Zn oxide (In:Zn = 5:1)", "defect": "an oxygen vacancy", "method": "Plane-wave PAW DFT in VASP 6.6.1, with the potentials In_d, Ga_d_GW, Zn, O and H, at 450 eV, in a periodic amorphous cell of about 72 metal atoms, made self-consistent at the one k-point (¼, ¼, ¼). Each run begins with a rough one in PBEsol, which in a charged cell gives a BRMIX warning, as it starts from neutral atoms. Every run is a single point at a structure that r²SCAN relaxed in our DFT code, in a cell that a learned potential had quenched. A defect's structure is a minimum from a search about one site. It needn't be the lowest there, nor its charge the stable one. The cell has one defect for about 100 O, and a uniform background cancels any charge. Its O are matched to the perfect film's by the least movement, which also names any vacant site, and a distance from the defect is from the nearest of that site and its H. r²SCAN and LAK are meta-GGAs, and HSE06 is a screened hybrid. A quadrupole coupling, as NMR sees it, is C_Q = eQV_zz/h, where V_zz is the largest principal value in size of the electric field gradient at the nucleus, with the atoms at rest and no spin. η is that tensor's asymmetry, from 0 to 1, and near 1 the sign of C_Q means little. Q is 2.85783 for ²H, −25.58 for ¹⁷O, 772 for ¹¹⁵In, 107 for ⁷¹Ga and 122 for ⁶⁷Zn, in mb (Pyykkö, Mol. Phys. 116, 1328, 2018), the last good to 8%. The cores are frozen, so their polarisation is left out. The atoms described are any H, any hydroxyl's O, the nearest metal to any H on metal and, where electrons are trapped, the nearby metal or pair of metals whose spheres gain most s electrons in r²SCAN. Beside an H, those must also match the metals that hold the electrons in our DFT code. If that leaves no O or no metal, the most changed one is added, which is that within 4 Å whose 1s level the defect moves most, up or down. In, Ga and Zn count as bonded to O within 2.65, 2.35 and 2.5 Å, and to H within 2.45, 2.2 and 2.25, and H to O within 1.3.", "film's_making": "The film is modelled by 7 cubic, periodic and stoichiometric cells of 174 atoms, with no surface and no hydrogen of their own. A learned potential cooled each from a melt, at 30 K/ps from 1,900 to 700 K, at no pressure. Most compositions were cooled more slowly, but those like this one then tend to crystallise. 1 more of this film's cells was dropped for beginning to crystallise. r²SCAN relaxed the cells to zero pressure, though a cube keeps a shear stress of about 1 GPa, and aged them: it put a vacancy (neutral, and +2) or a proton at each O, or a hydride beside each metal atom, relaxed, undid that and relaxed again, and kept any form that was over 0.04 eV lower with no O–O or metal–metal bond. A wider search can still find lower ones. A sputtered or ALD film isn't made so, and its structure may differ.", "known_errors": "Against PySCF's r²SCAN with all electrons in 11 small molecules, the gradients at In, Ga and Zn were on average 10 to 12% too small with the usual potentials, and 2 to 4% with semicore ones, which free the next s and p shells. With either they were about 4% too small at O, and 3% too large at H. In four cells of amorphous InGaZnO₄, semicore potentials raised In's by 10%, Ga's by 9% and Zn's by 4%. No value here is corrected for that. In five defects' cells with the usual potentials, a cutoff of 600 eV or four k-points moved an element's in r²SCAN by under 1% on average. No larger cell was tried, and no second code has repeated a film.", "lab_check": "Against seven measured couplings of Zn, Ga and O in crystalline oxides and hydroxides, r²SCAN's median miss was 20%, which misses our bar of 15%, LAK's 20% and HSE06's 18%. r²SCAN's were 20 to 26% too small at three Ga, 43% at the one Zn, and up to 17% too large at three O. With semicore potentials, which we tried afterwards, its median miss was 18%. We found none at In or H, or in a film.", "series": "Quadrupole couplings: oxygen vacancies in amorphous In–Zn oxide (In:Zn = 5:1)", "cell": {"name": "cell 7, site 123", "atoms_with_no_defect": "In60 Zn12 O102", "side_Å": 13.26, "film's_density_g/cm³": 6.63}, "charge": "+2", "metals_about_the_vacant_site_in_the_perfect_film": "In3", "atoms_within_4_Å_of_the_defect_or_described_below,_by_their_numbers_in_this_cell,_xyz_in_Å": "the vacant site: 0.00 0.00 0.00; In 33: -1.77 1.08 1.10; O 79: -0.34 -0.24 2.39; O 124: -0.05 2.27 0.95; In 10: 0.48 -1.95 1.43; O 139: -0.37 -1.19 -2.29; In 24: 0.67 0.56 -2.63; O 145: -0.59 -2.80 -0.21; O 169: -2.84 -0.52 0.32; O 114: 2.09 -2.23 0.11; In 13: -2.20 -1.88 -1.32; O 115: 2.58 0.32 -1.88; In 27: 0.94 1.50 2.72; O 110: 0.07 2.48 -2.27; O 108: -2.74 2.02 -0.56; In 47: 3.57 -0.78 -0.24; In 56: 0.93 -3.19 -1.67", "about_this_form": ["The perfect film here is a lower form of the cell, to which the search for this defect led."], "nuclei": [{"nucleus": "¹⁷O of atom 79", "is": "the most changed O within 4 Å", "neighbours_(and_how_many_O_each_metal_has)": "In at 2.12 Å (5 O), In at 2.19 Å (4 O), In at 2.33 Å (5 O), Zn at 2.37 Å (4 O)", "from_the_defect_Å": 2.43, "in_the_perfect_film": "In at 2.14 Å (4 O), In at 2.21 Å (6 O), Zn at 2.28 Å (4 O), In at 2.33 Å (5 O)", "moved_from_there_Å": 0.69, "in_the_perfect_film_in_r²SCAN": {"C_Q_MHz": -3.54, "η": 0.23}, "C_Q_MHz": {"r²SCAN": 2.88, "LAK": 2.69, "HSE06": 3.05}, "η": {"r²SCAN": 0.68, "LAK": 0.66, "HSE06": 0.71}}, {"nucleus": "¹¹⁵In of atom 10", "is": "the most changed metal within 4 Å", "neighbours": "O at 2.06, 2.10, 2.12, 2.14 and 2.32 Å; nearest metal In at 3.16 Å", "from_the_defect_Å": 2.47, "in_the_perfect_film": "O at 2.12, 2.13, 2.15, 2.17, 2.21 and 2.57 Å; nearest metal In at 3.28 Å", "moved_from_there_Å": 0.32, "in_the_perfect_film_in_r²SCAN": {"C_Q_MHz": 178, "η": 0.22}, "C_Q_MHz": {"r²SCAN": 165, "LAK": 163, "HSE06": 175}, "η": {"r²SCAN": 0.71, "LAK": 0.7, "HSE06": 0.71}}], "other_atoms_within_4_Å": {"columns": "the atom (and its neighbours), its distance from the defect in Å, C_Q in MHz in the perfect film in r²SCAN, the same here in r²SCAN, LAK and HSE06, and η here in r²SCAN", "rows": ["In 33 (5 O) 2.35 278 -232 -229 -247 0.59", "O 124 (In4) 2.46 -2.35 -2.80 -2.60 -2.96 0.58", "O 139 (In4) 2.61 -2.09 -3.30 -3.20 -3.42 0.90", "In 24 (4 O, was 5 O) 2.77 -218 311 306 328 0.27", "O 145 (In4) 2.87 1.99 2.26 2.15 2.34 0.46", "O 169 (In4) 2.91 1.85 2.81 2.68 2.93 0.73", "O 114 (In4) 3.06 -2.32 2.26 2.15 2.39 0.99", "In 13 (6 O) 3.18 188 -165 -163 -175 0.89", "O 115 (In3Zn) 3.21 -1.80 -3.08 -2.83 -3.34 0.27", "In 27 (4 O) 3.24 252 261 256 280 0.56", "O 110 (In3) 3.37 4.76 4.82 4.39 5.08 0.65", "O 108 (In4) 3.46 -1.48 1.40 1.25 1.51 0.76", "In 47 (5 O) 3.66 220 216 212 231 0.46", "In 56 (6 O) 3.72 -175 -153 -153 -159 0.64"]}, "run_times": ["r²SCAN ground state, with core levels and field gradients, in VASP, 2 runs (173 to 174 atoms): 502 to 725 s each on 16 vCPUs (AMD EPYC, Intel Xeon).", "LAK ground state, with core levels and field gradients, in VASP (173 atoms): 602 s on 16 vCPUs (Intel Xeon).", "HSE06 ground state, with core levels and field gradients, in VASP (173 atoms): 2,816 s on 16 vCPUs (Intel Xeon)."]}